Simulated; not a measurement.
{"formula": "WFe5Ir6", "space_group": "Immm", "property": "plasma frequency and Fermi velocity", "method": {"name": "r²SCAN", "program": "The DFT code and BoltzTraP2 26.3.1", "known_error": "In our tests on 28 metals, its plasma frequencies missed the measured ones by 13% in the median and were mostly too high, most of all in the magnets Fe and FeSn, at 1.7 and 2.6 times the measured."}, "notes": ["The sums over the Fermi surface are at 300 K, without spin–orbit coupling, averaged over magnetic domains. The plasma frequency is Drude's, unscreened. All electrons are taken to have one mean free path λ, which isn't calculated. Correlations that make electrons heavier are left out.", "These are the figures of the magnetic order that is given, and can change much with that order.", "The remaining notes are on the crystal's structure and ground state.", "r²SCAN puts the magnetic metals Cr, Fe and Co too low in energy beside many of their compounds, so one that has been made can seem unstable, most of all where that element is among its competing phases.", "r²SCAN can give a metal moments that are too large, or that the real one lacks, and can choose the wrong order."], "caution": "Some of these results are doubtful; see the notes after them.", "values": {"plasma_frequency_eV": 2.63, "rms_fermi_velocity_1e5_m_per_s": 2.43, "resistivity_times_mean_free_path_1e-16_ohm_m2": 19.0, "lowest_plasma_frequency_eV": 2.18, "highest_plasma_frequency_eV": 2.9, "resistivity_times_mean_free_path_along_best_axis_1e-16_ohm_m2": 15.8, "resistivity_times_mean_free_path_along_worst_axis_1e-16_ohm_m2": 28.4}, "structure": {"cell": {"a": 3.94, "b": 7.024, "c": 11.782}, "sites": [["W", "2a", 0, 0, 0], ["Fe", "2d", 0.5, 0, 0.5], ["Fe", "4i", 0, 0, 0.3264], ["Fe", "4j", 0.5, 0, 0.1581], ["Ir", "4h", 0, 0.2394, 0.5], ["Ir", "8l", 0, 0.255, 0.1675]], "relaxed_in": "r²SCAN", "starting_structure": "a calculated one from the Alexandria database"}, "ground_state": {"method": "r²SCAN", "program": "dft", "energy_above_hull_meV_per_atom": 61, "magnetic_order": "antiferromagnetic"}, "notes_on_the_results": {"notes": ["The plasma frequency is 2.90 eV along b, 2.74 along a and 2.18 along c, with a root mean square of 2.63. On their own k-mesh, these sums have 0.61 states per eV and atom at the Fermi level.", "The resistivity times λ is 15.8 × 10⁻¹⁶ Ω m² along b, 16.9 along a and 28.4 along c, with a harmonic mean of 19.0.", "A check of the slopes at some points suggests that the interpolation makes the plasma frequency about 5% too low.", "The remaining notes are on the crystal's structure and ground state.", "In its magnetic order, a distortion strains the crystal by up to 0.2% and shifts atoms by up to 0.03 Å, which is averaged out in the structure that is given."]}, "run_times": {"this_property": ["r²SCAN single point with band energies, 76 runs (24 atoms, 320 k-points, spin-polarised): from 67 s (bands at 72 k-points) to 5.0 min (bands at 282 k-points) on 16 vCPUs, summing to 3.8 h.", "BoltzTraP2, band interpolation and Boltzmann transport, 4 runs (24 atoms, 24 bands): from 3 s (72 irreducible k-points) to 11 s (1,430 irreducible k-points) on 4 vCPUs (AMD EPYC), summing to 23 s.", "BoltzTraP2, band interpolation and Boltzmann transport, 2 runs (24 atoms, 24 bands): 49 s (4,016 irreducible k-points) and 6.6 min (12,121 irreducible k-points) on 32 vCPUs (Intel Xeon).", "Together these used 64 vCPU-hours."]}}